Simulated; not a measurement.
{"formula": "CuGaSeS", "space_group": "I2_12_12_1", "property": "point defect", "of": {"defect": "Mg on Cu's site"}, "method": {"name": "HSE06 supercell at one k-point, with the atoms held where r²SCAN left them after a search in PBEsol, and corrected for its size", "program": "VASP 6.6.1, with our DFT code for the band gap and the permittivities, and pydefect 0.10.1 for the correction", "known_error": "Twenty donors' levels were 0.13 eV from measured ones on average, but the eight deeper than 0.1 eV were 0.3 off and the worst 1.2."}, "notes": ["Charges from +1 to −1 were calculated, in a supercell of 48 atoms whose images lie 10.2 Å apart. There, at one mean-value k-point, away from Γ, VASP relaxed eleven defect structures with PBEsol, and then, with r²SCAN, the best at each charge that the defect held. A relaxation stops, often at its first step in the second functional, once it is predicted to gain under 4 meV more in the first or 8 meV in the second, and that gain is counted. One that runs out of steps may have up to 50 meV left. The size correction (after Kumagai and Oba) uses a static permittivity of 10.4 to 11.2 by axis.", "Only the nearest neighbours are listed, so longer bonds may be left out.", "A shallow level's depth isn't the hybrid's own, since the model takes its mass and permittivity from the study in r²SCAN.", "The remaining notes are on the crystal's structure and ground state.", "r²SCAN puts Cu's and Ag's filled d levels too high, so such a compound's gap is typically 0.6 to 1.1 eV too narrow, and can close."], "caution": "Some of these results are doubtful; see the notes after them.", "values": {"host_band_gap_eV": 1.74, "stable_charges": [1, 0], "transition_levels": [{"charges": "+1/0", "above_valence_band_eV": 1.72, "below_conduction_band_eV": 0.02, "kind": "shallow donor"}]}, "structure": {"cell": {"a": 5.437, "b": 5.477, "c": 10.821}, "sites": [["Cu", "4c", 0, 0.25, 0.1101], ["Ga", "4c", 0, 0.25, 0.6216], ["Se", "4a", 0.7593, 0, 0.25], ["S", "4b", 0.25, 0.9949, 0]], "relaxed_in": "r²SCAN", "starting_structure": "a calculated one from the Materials Project"}, "ground_state": {"method": "r²SCAN", "program": "our DFT code", "energy_above_hull_meV_per_atom": 8, "magnetic_order": "none"}, "notes_on_the_results": {"notes": ["VASP then ran HSE06 on two of the defect's structures and on the perfect cell, with the atoms held. Those are the states that were stable in r²SCAN or might become so, and the hybrid hasn't tested any other charge. The valence-band top is the perfect cell's highest level, moved by r²SCAN's step from its k-point to the true top, and the gap of 1.7 eV is HSE06's by our DFT code.", "As the Fermi level rises through the gap, the defect's charge goes from +1 to 0. (+1/0) is shallow: no deeper state of its electron was found, and a hydrogen-like model with a calculated band mass of 0.15 free-electron masses binds it by roughly 0.017 eV. No negative state was found to be stable in the gap.", "Counting from the valence-band top, the study from r²SCAN's energies, in the same gap, has (+1/0) shallow, about 0.017 eV from the conduction-band bottom by a hydrogen-like model.", "At a charge of +1, it has 2 S at 2.42 Å and 2 Se at 2.51 Å, where Cu had 2 S at 2.28 Å and 2 Se at 2.42 Å.", "In HSE06 some of the charge is in a band at a charge of 0, so that state is left out.", "At a charge of −1 the extra electrons spread widely from each of the search's usual starting structures that settled in PBEsol, whose conduction band lies too low. So four distorted starting structures were relaxed again at a k-point where that band lies 0.37 eV higher. The lowest structure that kept those electrons localised was relaxed in r²SCAN at the usual k-point, and kept them there too.", "These further numbers aren't settled. A state at a charge of 0 isn't counted, since some of the charge is in a band. If it is counted, then by HSE06's own states, at +1 and 0, (+1/0) lies 0.59 eV inside the conduction band. The energy of so spread an electron depends on the cell. At its one k-point, the perfect crystal's lowest empty level lies 0.88 eV above the conduction-band bottom, and the electron gains up to 0.14 eV by exchange with itself."]}, "run_times": {"this_property": ["Our DFT code, r²SCAN single point (8 atoms, 72 k-points): 7 s on 4 vCPUs (Intel Xeon 6975P-C).", "Our DFT code, HSE06 single point with band energies (8 atoms, 5×5×5 k-mesh, bands at 1 k-point): 80 s on 16 vCPUs (AMD EPYC).", "Our DFT code, r²SCAN single point with band energies (8 atoms, 128 k-points, bands at 4 k-points): 19 s on 4 vCPUs (AMD EPYC).", "Our DFT code, r²SCAN DFPT Γ-point phonons, permittivity and Born charges with their ground state (8 atoms, 128 k-points, 10×10×10 k-mesh for the density and further k-points of its own for the field's response): 81 s on 16 vCPUs (AMD EPYC).", "pydefect, finite-size charge corrections, 16 runs: 2 to 3 s each on 4 vCPUs, summing to 35 s.", "Its runs, timed or not, include those on the perfect crystal, and the semilocal search for the defect's structures."]}}